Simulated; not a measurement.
{"formula": "Y3Sc4S8", "space_group": "C2/m", "property": "Bader charges", "method": {"name": "r²SCAN, with Bader's analysis of the density", "program": "our DFT code", "known_error": "In our tests on over 100 crystals, our DFT code's and VASP's mean charges of an element differed by 0.01 e in the median, and by about 0.3 e at most, in perchlorates, where our DFT code's match a calculation with all the electrons."}, "notes": ["Sites are numbered by element in the order of the structure's list, and are given only where an element's atoms differ by 0.05 e or more.", "A Bader charge is not an oxidation state: in a salt it's usually smaller, and in an alloy it also counts how the atoms share the space.", "Our own script averages the atoms' charges, and gives any maximum of the density on a bond between two like atoms of a non-metal or metalloid to those atoms.", "Electrons between the atoms, as in an electride, count as an atom's unless the density has a maximum there."], "values": {"mean_charges_e": {"Y": 1.83, "Sc": 1.7, "S": -1.53}, "charges_of_unlike_sites_e": {"Sc1": 1.69, "Sc2": 1.75, "Sc3": 1.67, "S1": -1.66, "S2": -1.49, "S3": -1.49, "S4": -1.49}, "mean_basin_volumes_Å3": {"Y": 14.3, "Sc": 11.1, "S": 27.5}}, "structure": {"cell": {"a": 10.711, "b": 10.709, "c": 7.536, "beta": 134.67}, "sites": [["Y", "2a", 0, 0, 0], ["Y", "4f", 0.25, 0.25, 0.5], ["Sc", "2b", 0, 0.5, 0], ["Sc", "2d", 0, 0.5, 0.5], ["Sc", "4e", 0.25, 0.25, 0], ["S", "4g", 0, 0.2552, 0], ["S", "4h", 0, 0.2547, 0.5], ["S", "4i", 0.2596, 0, 0.0086], ["S", "4i", 0.2601, 0, 0.5105]], "relaxed_in": "r²SCAN", "starting_structure": "a calculated one from the Alexandria database"}, "ground_state": {"method": "r²SCAN", "program": "our DFT code", "energy_above_hull_meV_per_atom": 25, "magnetic_order": "none"}, "run_times": {"this_property": ["Our DFT code, r²SCAN single point with Bader charges (15 atoms, 300 k-points): 20 s on 16 vCPUs (AMD EPYC)."]}}